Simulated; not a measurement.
{"material": "amorphous SiO₂/largely crystalline HfO₂ with an oxide layer of 75% Rb and 25% Ta", "family": "dipole layers between amorphous silica and largely crystalline hafnia", "design": {"dopant": "Ta", "codopant": "Rb", "share": 75}, "added_cations_1e14_per_cm2": {"Rb": 5.44, "Ta": 1.81}, "method": "Learned potentials made this structure. NEP89 quenched the two films, and PET-MAD relaxed them, and then, with every mass set to 25 u, melted the middle of the stack at 5000 K, held it at 3200 K for 4.5 ps, cooled it to 1400 K in 9 ps and then to 100 K, and relaxed it. r²SCAN at 500 eV (PAW, Γ point, dipole correction) then relaxed it for up to 12 steps, towards 0.12 eV/Å. Atoms tagged 0 stayed where the potentials put them, and those tagged 2 moved as one body. The undoped stacks' and crystalline oxides' values were calculated beforehand in the DFT code, with the same PAW files. A threshold shift is the vacuum step of a blank, which is the same stack with a layer of HfO₂, less this stack's.", "check_against_measurements": "This method missed its check: for six elements, differences between mean shifts were 0.32 V off, where 0.25 was allowed and predicting no change gives 0.44. That supports a large change's direction, and not its size. The other quantities are unchecked. No measured shift was compared for Rb.", "limits": "There is no silicon channel, gate metal or fixed charge, and the layer was put at the interface by hand. The potentials have no explicit long-range electrostatics. PET-MAD's energies favour large dipoles more than r²SCAN's do, so it probably exaggerates differences between layers. The slab's free faces can set its gap. The melt's height is fixed by an assumed volume for each oxide, which the added thickness mostly repeats.", "note": "This is one small glass. Its step scatters from glass to glass by 0.6 to 1.2 V, depending on the layer, so only the mean of many is a prediction. A state's shares are as the DFT code divides it among the atoms, and another division would give other shares.", "zero_of_the_shifts": "The blank only adds HfO₂ to HfO₂, which should shift nothing, yet its vacuum step lies 0.26 ± 0.05 V from that of the stack with no layer, for an unknown cause. So the zero of these shifts is unsure by about that much, and those from the blank were mostly more negative than the measured ones.", "threshold_shift_of_all_cells_V": {"mean": -1.514, "standard_error": 0.102, "cells": 122, "mean_from_the_stack_with_no_layer": -1.242}, "r2SCAN": {"vacuum_step_hafnia_less_silica_eV": 0.788, "slab_gap_eV": 3.333, "highest_filled_state_shares": {"O": 0.95, "Si": 0.0, "Hf": 0.05, "Rb": 0.0, "Ta": 0.0}, "lowest_empty_state_shares": {"O": 0.67, "Si": 0.28, "Hf": 0.01, "Rb": 0.04, "Ta": 0.01}, "threshold_shift_V": -1.843, "largest_force_left_eV_per_angstrom": 0.11, "dopants": {"Rb": {"effective_coordination_number": 6.08, "oxygen_bond_angstrom": 3.014, "share_of_its_oxygens_on_Si": 0.42, "share_of_its_oxygens_on_Hf": 0.67}, "Ta": {"effective_coordination_number": 4.1, "oxygen_bond_angstrom": 1.87, "share_of_its_oxygens_on_Si": 0.11, "share_of_its_oxygens_on_Hf": 0.67}}, "Si_O_Si_bridges": 44, "oxygens_on_one_Si": 8, "O_O_bonds": 0}, "structure_from_the_learned_potentials": {"cell_angstrom": [10.5, 10.5, 30.0], "elements": "O Si O O O Si Si Si Si O O Si O O Si O O Si O O O Si O O O O O Si Si Si O O O O O Si O Si O Si O O O Si Si O O O Si Si O O Si O Si O O O O O O Si O O Si O O O O O O Si Hf O O Hf O Hf O Hf O O Hf O Hf O O O O O Hf Hf Hf O O Hf O O O Hf O Hf O Hf O O O O Hf Hf Hf Hf O Hf O O O Hf O O O O O Hf O Hf O O O O Hf O O O O Hf O O O O O Hf O O Rb Rb O Rb O O O O Rb Ta O Ta O Rb O Rb", "tags": "0001011010000111101011011110001101000101110000011001111010000110010101112222112111222211111122212211222211112211122221122121221111122111212222111111111111111111", "positions_angstrom": [[9.705, 2.914, 5.523], [5.353, 4.503, 6.934], [2.316, 9.972, 6.048], [6.542, 3.783, 10.928], [0.91, 6.389, 7.864], [3.242, 6.74, 19.038], [5.194, 0.361, 12.034], [0.956, 6.766, 6.265], [10.472, 6.394, 11.261], [6.154, 0.969, 8.13], [7.594, 1.298, 5.962], [10.492, 2.656, 8.674], [0.578, 3.699, 7.578], [7.971, 8.408, 10.788], [5.491, 3.468, 12.153], [1.322, 6.834, 10.423], [2.162, 9.962, 10.359], [9.18, 1.547, 6.3], [5.379, 10.375, 10.466], [6.654, 5.392, 6.555], [1.824, 2.884, 11.24], [2.363, 10.064, 11.955], [1.204, 1.643, 9.052], [1.054, 0.211, 12.682], [3.356, 6.866, 17.427], [5.738, 1.848, 12.329], [0.19, 4.928, 11.998], [7.882, 5.614, 7.56], [3.874, 9.891, 6.585], [2.011, 6.292, 9.05], [1.849, 6.861, 14.855], [6.463, 6.294, 10.214], [5.508, 2.968, 6.417], [1.823, 7.128, 19.626], [10.183, 0.298, 5.95], [0.75, 9.684, 6.514], [4.953, 0.424, 5.882], [7.878, 7.077, 9.865], [9.308, 1.839, 7.899], [3.116, 3.336, 10.263], [10.173, 0.172, 10.429], [5.673, 4.166, 13.545], [0.666, 5.363, 5.442], [6.073, 1.426, 6.564], [3.725, 6.947, 6.747], [9.153, 5.271, 6.716], [5.13, 4.514, 8.555], [2.47, 4.672, 9.462], [0.296, 3.395, 11.414], [10.303, 4.247, 6.257], [4.221, 5.457, 6.29], [10.015, 3.412, 9.997], [0.981, 0.092, 9.449], [8.964, 10.132, 12.612], [6.35, 4.733, 9.661], [3.804, 10.355, 8.149], [9.985, 2.205, 12.258], [2.442, 7.147, 5.811], [4.506, 8.368, 6.51], [0.769, 9.697, 8.147], [0.193, 8.203, 6.048], [8.632, 8.523, 12.308], [5.798, 9.783, 13.005], [7.91, 7.113, 8.211], [4.909, 0.551, 9.099], [2.541, 8.647, 12.692], [7.689, 4.542, 8.782], [3.984, 2.034, 9.612], [3.37, 6.848, 8.343], [3.588, 0.534, 12.306], [9.206, 6.224, 10.278], [10.127, 0.581, 12.0], [0.936, 6.452, 24.12], [0.928, 2.449, 22.552], [0.936, 4.975, 22.736], [4.434, 1.198, 24.132], [4.425, 7.908, 19.394], [1.127, 9.095, 19.861], [2.686, 5.301, 24.552], [9.785, 10.032, 16.827], [10.04, 3.896, 15.9], [7.703, 7.975, 13.467], [6.184, 3.861, 23.026], [6.186, 0.049, 24.558], [0.932, 1.194, 24.132], [7.932, 10.228, 22.738], [1.162, 0.706, 19.818], [5.51, 8.035, 15.776], [2.49, 3.506, 20.822], [6.094, 3.952, 20.831], [6.771, 0.857, 17.525], [4.578, 10.016, 20.114], [7.935, 6.45, 24.123], [4.431, 7.698, 22.544], [0.934, 10.23, 22.73], [6.655, 9.273, 14.814], [2.683, 2.491, 24.506], [7.929, 2.451, 22.546], [0.244, 9.246, 15.162], [2.31, 1.328, 18.27], [6.187, 7.741, 24.5], [7.934, 1.199, 24.13], [4.435, 10.226, 22.743], [2.684, 3.859, 23.03], [0.16, 8.882, 18.128], [5.395, 9.993, 18.168], [2.854, 9.335, 20.951], [6.995, 6.451, 19.248], [6.184, 9.112, 23.028], [9.683, 9.115, 23.016], [4.162, 8.693, 17.124], [4.254, 3.266, 19.865], [9.182, 1.346, 20.336], [4.435, 6.445, 24.127], [2.678, 7.744, 24.497], [9.677, 2.495, 24.508], [7.93, 7.7, 22.537], [0.558, 2.516, 20.528], [4.14, 5.498, 19.642], [9.685, 5.306, 24.55], [4.434, 4.974, 22.737], [6.109, 0.572, 15.662], [9.685, 7.746, 24.487], [5.747, 6.757, 20.509], [4.431, 2.447, 22.547], [2.683, 9.112, 23.022], [6.326, 2.562, 18.44], [9.801, 9.095, 20.848], [9.554, 3.774, 20.941], [8.182, 10.109, 18.398], [8.088, 10.137, 20.351], [9.686, 0.051, 24.548], [6.184, 5.299, 24.551], [8.669, 1.42, 16.666], [2.838, 9.836, 18.331], [7.676, 2.789, 20.134], [2.68, 0.049, 24.551], [6.26, 8.89, 20.868], [7.934, 4.978, 22.735], [0.936, 7.7, 22.534], [6.181, 2.492, 24.501], [9.682, 3.863, 23.031], [8.713, 3.529, 18.475], [3.811, 1.312, 19.901], [9.642, 6.25, 19.889], [9.544, 6.555, 15.445], [10.056, 7.62, 12.273], [5.632, 5.08, 16.891], [3.143, 9.477, 15.568], [8.242, 9.201, 15.917], [0.911, 3.026, 18.592], [0.745, 1.131, 16.889], [7.953, 2.627, 14.232], [1.852, 8.586, 14.541], [3.552, 2.911, 17.983], [9.948, 2.782, 17.284], [6.558, 0.946, 20.387], [3.599, 2.067, 14.825], [4.091, 3.939, 11.431], [4.869, 6.807, 12.755]]}, "structure_after_r2SCAN": {"cell_angstrom": [10.5, 10.5, 30.0], "elements": "O Si O O O Si Si Si Si O O Si O O Si O O Si O O O Si O O O O O Si Si Si O O O O O Si O Si O Si O O O Si Si O O O Si Si O O Si O Si O O O O O O Si O O Si O O O O O O Si Hf O O Hf O Hf O Hf O O Hf O Hf O O O O O Hf Hf Hf O O Hf O O O Hf O Hf O Hf O O O O Hf Hf Hf Hf O Hf O O O Hf O O O O O Hf O Hf O O O O Hf O O O O Hf O O O O O Hf O O Rb Rb O Rb O O O O Rb Ta O Ta O Rb O Rb", "tags": "0001011010000111101011011110001101000101110000011001111010000110010101112222112111222211111122212211222211112211122221122121221111122111212222111111111111111111", "positions_angstrom": [[9.705, 2.914, 5.523], [5.353, 4.503, 6.934], [2.316, 9.972, 6.048], [6.554, 3.738, 10.897], [0.91, 6.389, 7.864], [3.351, 6.082, 18.975], [5.216, 0.25, 12.029], [0.956, 6.766, 6.265], [10.48, 6.369, 11.252], [6.154, 0.969, 8.13], [7.594, 1.298, 5.962], [10.492, 2.656, 8.674], [0.578, 3.699, 7.578], [8.03, 8.415, 10.741], [5.556, 3.344, 12.14], [1.321, 6.82, 10.412], [2.172, 9.967, 10.365], [9.18, 1.547, 6.3], [5.354, 10.309, 10.437], [6.654, 5.392, 6.555], [1.827, 2.874, 11.229], [2.38, 10.02, 11.972], [1.204, 1.643, 9.052], [1.063, 0.16, 12.685], [3.496, 6.229, 17.362], [5.817, 1.729, 12.237], [0.194, 4.906, 11.994], [7.882, 5.614, 7.56], [3.874, 9.891, 6.585], [2.011, 6.292, 9.05], [1.97, 6.559, 14.636], [6.481, 6.278, 10.223], [5.508, 2.968, 6.417], [1.919, 6.483, 19.534], [10.183, 0.298, 5.95], [0.75, 9.684, 6.514], [4.953, 0.424, 5.882], [7.892, 7.064, 9.867], [9.308, 1.839, 7.899], [3.137, 3.321, 10.284], [10.178, 0.158, 10.428], [5.792, 3.969, 13.557], [0.666, 5.363, 5.442], [6.073, 1.426, 6.564], [3.725, 6.947, 6.747], [9.153, 5.271, 6.716], [5.13, 4.514, 8.555], [2.502, 4.673, 9.483], [0.297, 3.367, 11.424], [10.303, 4.247, 6.257], [4.221, 5.457, 6.29], [10.017, 3.398, 10.001], [0.989, 0.089, 9.46], [8.977, 10.088, 12.616], [6.354, 4.724, 9.667], [3.804, 10.355, 8.149], [9.998, 2.17, 12.262], [2.442, 7.147, 5.811], [4.506, 8.368, 6.51], [0.769, 9.697, 8.147], [0.193, 8.203, 6.048], [8.659, 8.481, 12.28], [5.832, 9.685, 13.003], [7.91, 7.113, 8.211], [4.909, 0.551, 9.099], [2.567, 8.575, 12.64], [7.689, 4.542, 8.782], [3.992, 2.023, 9.6], [3.37, 6.848, 8.343], [3.62, 0.474, 12.33], [9.214, 6.193, 10.268], [10.142, 0.543, 12.008], [1.023, 5.775, 24.139], [1.014, 1.773, 22.571], [1.022, 4.298, 22.755], [4.52, 0.521, 24.151], [4.505, 7.262, 19.369], [1.215, 8.45, 19.82], [2.772, 4.624, 24.571], [9.799, 9.494, 16.872], [10.062, 3.365, 15.944], [7.709, 7.829, 13.354], [6.27, 3.184, 23.045], [6.272, -0.627, 24.577], [1.019, 0.518, 24.15], [8.018, 9.551, 22.756], [1.244, 0.056, 19.817], [5.501, 7.643, 15.646], [2.596, 2.834, 20.836], [6.168, 3.266, 20.873], [6.806, 0.276, 17.642], [4.635, 9.359, 20.127], [8.021, 5.774, 24.141], [4.517, 7.022, 22.563], [1.02, 9.553, 22.749], [6.647, 8.963, 14.801], [2.769, 1.815, 24.525], [8.016, 1.774, 22.565], [0.24, 8.822, 15.122], [2.373, 0.699, 18.26], [6.273, 7.064, 24.519], [8.02, 0.522, 24.149], [4.522, 9.549, 22.762], [2.77, 3.182, 23.049], [0.22, 8.278, 18.078], [5.419, 9.369, 18.147], [2.925, 8.669, 20.951], [7.107, 5.834, 19.44], [6.27, 8.436, 23.047], [9.77, 8.439, 23.035], [4.18, 8.111, 17.098], [4.359, 2.605, 19.868], [9.263, 0.692, 20.31], [4.521, 5.769, 24.146], [2.764, 7.067, 24.516], [9.763, 1.818, 24.527], [8.016, 7.024, 22.556], [0.666, 1.851, 20.559], [4.237, 4.847, 19.614], [9.772, 4.629, 24.569], [4.52, 4.298, 22.756], [6.149, 0.206, 15.747], [9.771, 7.069, 24.506], [5.759, 6.137, 20.598], [4.517, 1.77, 22.566], [2.769, 8.435, 23.041], [6.39, 2.014, 18.487], [9.896, 8.445, 20.837], [9.648, 3.092, 20.966], [8.229, 9.436, 18.413], [8.182, 9.474, 20.365], [9.772, -0.626, 24.567], [6.271, 4.622, 24.569], [8.698, 0.887, 16.804], [2.868, 9.186, 18.34], [7.787, 2.165, 20.192], [2.766, -0.628, 24.57], [6.315, 8.254, 20.89], [8.02, 4.301, 22.754], [1.023, 7.023, 22.552], [6.268, 1.815, 24.52], [9.769, 3.186, 23.05], [8.776, 3.011, 18.526], [3.885, 0.655, 19.873], [9.762, 5.608, 20.067], [9.772, 6.072, 15.408], [10.099, 7.612, 12.241], [6.219, 4.606, 17.177], [3.142, 9.065, 15.615], [8.226, 8.772, 15.884], [0.983, 2.419, 18.633], [0.756, 0.564, 16.926], [7.91, 2.152, 14.339], [1.882, 8.308, 14.476], [3.616, 2.261, 17.972], [10.002, 2.246, 17.341], [6.655, 0.299, 20.293], [3.865, 2.056, 15.063], [4.13, 3.856, 11.47], [4.731, 6.514, 12.967]]}, "run_times": ["melt and quench of 2 cells with the learned potential PET-MAD, 64 runs (160 atoms): 2,483 to 6,581 s each on 4 vCPUs (AMD EPYC, Intel Xeon).", "r²SCAN relaxation, 122 runs (160 atoms): 119 to 1,539 s each on 16 vCPUs (AMD EPYC, Intel Xeon).", "HSE06 single point, 3 runs (160 atoms): 380 to 467 s each on 16 vCPUs (AMD EPYC)."]}